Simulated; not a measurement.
{"formula": "SrIrO3", "space_group": "R-3c", "property": "relaxed structure and formation energy", "method": {"name": "r²SCAN", "program": "Our DFT code, and our DFT code for spin–orbit coupling, in r²SCAN's locally collinear form", "known_error": "On oxides and halides in our tests, it missed measured formation enthalpies by 0.07 eV per atom and volumes by 1% on average. Its competing phases and elements may have used any of our builds. Put on one zero, their energies agreed within 0.13 meV per atom in nine of ten, but about one magnetic run in fifty ended in another state."}, "notes": ["A learned potential took the relaxation's first steps, and DFT finished it. No distortion of lower symmetry was looked for, except any that an order of spins or orbitals brings, so the crystal may be unstable against one.", "The values with spin–orbit coupling rest on a further run, with no atom moved and the spins started along c. All the others leave it out. In our tests on six compounds, our DFT code and VASP differed by 0.01 eV per atom on average in the coupling's effect on the formation energy.", "The hull is built from a list of measured and predicted phases of these elements, in the same method. Most of those were relaxed by a learned potential and then loosely by DFT, which in a few left the potential's cell as it was.", "In our tests the cohesive energies of 22 transition metals missed by 0.4 eV per atom on average, and a compound carries its elements' errors in proportion.", "The states at the Fermi level are averaged over about 0.1 eV.", "The formation energy is relative to fcc Sr (ferromagnetic in r²SCAN, unlike the real metal; the moments lower that metal by about 8 meV per Sr atom), fcc Ir and O₂ molecules.", "Without a U, r²SCAN can turn an insulating oxide or halide with moments into a metal.", "The magnetic orders were compared without spin–orbit coupling, which is strong on Ir, and can change which is lowest.", "r²SCAN can give a metal moments that are too large, or that the real one lacks, and can choose the wrong order."], "structure": {"cell": {"a": 5.671, "c": 13.229}, "sites": [["Sr", "6a", 0, 0, 0.25], ["Ir", "6b", 0, 0, 0], ["O", "18e", 0.4273, 0, 0.25]], "relaxed_in": "r²SCAN", "before_relaxation": {"source": "a calculated one from the Alexandria database", "space_group": "I4/mcm", "cell": {"a": 5.648, "c": 7.97}, "sites": [["Sr", "4b", 0, 0.5, 0.25], ["Ir", "4c", 0, 0, 0], ["O", "4a", 0, 0, 0.25], ["O", "8h", 0.188, 0.688, 0]]}}, "values": {"formation_energy_eV_per_atom": -1.789, "energy_above_hull_meV_per_atom": 57, "cohesive_energy_eV_per_atom": 5.28, "band_gap_eV": 0.0, "states_at_fermi_level_per_eV_per_atom": 0.37, "unenhanced_sommerfeld_coefficient_mJ_per_K2_per_mol_of_atoms": 0.87, "density_g_per_cm3": 8.87, "volume_Å3_per_atom": 12.28, "magnetic_order": "ferromagnetic", "kind_of_order_is_decided_in_this_method": true, "net_moment_μB_per_formula_unit": 1.0, "formation_energy_with_spin_orbit_eV_per_atom": -1.821, "band_gap_with_spin_orbit_eV": 0.0, "states_at_fermi_level_with_spin_orbit_per_eV_per_atom": 0.33, "dimensions_of_bonding": 3, "is_polar": false, "nearest_neighbours_Å": {"Ir–O": 2.02, "Sr–O": 2.42}, "neighbours": {"Sr": "9 O (3 at 2.42 and 6 at 2.78 Å) [3 more O at 3.25 Å]", "Ir": "6 O at 2.02 Å [IrO₆ octahedron]", "O": "2 Ir at 2.02 Å (156° apart) and 3 Sr (1 at 2.42 and 2 at 2.78 Å)"}, "shortest_distances_of_other_pairs_Å": {"Sr–Ir": 3.31, "Sr–Sr": 3.95, "Ir–Ir": 3.95}, "lowest_mixture_of_other_formulas": [{"formula": "Sr5Ir3O12", "space_group": "P-62m", "share_of_atoms": 0.8, "formation_energy_eV_per_atom": -2.079, "structure_is_by_analogy": true}, {"formula": "IrO2", "space_group": "P4_2/mnm", "share_of_atoms": 0.18, "formation_energy_eV_per_atom": -0.949, "structure_is_from": "the Materials Project"}, {"formula": "Ir", "share_of_atoms": 0.02}], "energy_above_that_mixture_meV_per_atom": 45}, "measured": ["Measured on SrIrO3 (C2/c): Sommerfeld coefficient 1.4 mJ/(K² mol of atoms) (roughly, from the heat capacity, on a polycrystal).", "Measured on SrIrO3 (Pnma): band gap 0 eV (a metal, no gap)."], "notes_on_the_results": {"notes": ["The crystal's relaxation began in space group I4/mcm with 10 atoms in the primitive cell, and didn't keep that symmetry.", "Through its 9 O, Sr shares faces with 2 Ir, edges with 6 Sr and 6 Ir, and corners with 6 Sr. Through its 6 O, Ir shares faces with 2 Sr, edges with 6 Sr, and corners with 6 Ir (Ir–O–Ir 156°).", "The crystal lies 57 meV per atom above another structure of this formula, one built by analogy with a form of CaIrO₃, in space group Cmcm. That structure has a formation energy of −1.845 eV per atom and 12.3 Å³ per atom, and is listed with 10 atoms in its primitive cell. On its own mesh of k-points, that structure's gap is zero in r²SCAN (a full calculation may find another magnetic order, and a gap that differs by about 1 eV).", "Another structure of this formula, one from the Materials Project in space group C2/c, lies 21 meV per atom below the crystal.", "Spin–orbit coupling takes its largest spin moment from 0.47 to 0.26 μB.", "The run with the coupling was started afresh, and also from larger moments. The starts ended within 0.1 meV per atom of each other, and the first is given.", "With spin–orbit coupling, Ir's spin density can point many ways within each atom, and r²SCAN has no unique form for that. The run with it takes the locally collinear form, which follows the spin's direction at each point. The gap and Ir's spin can depend strongly on that choice, and on the code. The projected form, which is our DFT code's default and takes only the spin along one axis, tends to give narrower gaps, and the multicollinear form wider ones. None is known to be the most accurate. We haven't tested this form's energies or densities of states against another code."]}, "run_times": {"relaxation_and_ground_state": ["The learned potential PET-MAD, first guess at the structure, which DFT may not use (10 atoms): 16 s on 4 vCPUs (AMD EPYC).", "Our DFT code, r²SCAN single point, 10 runs: from 11 s (10 atoms, 144 k-points, spin-polarised, light settings) to 45 s (10 atoms, 9×9×9 k-mesh, spin-polarised) on 4 vCPUs (Intel Xeon), summing to 3.9 min.", "Our DFT code, r²SCAN single point, 12 runs (spin-polarised): from 6 s (20 atoms, 108 k-points, light settings) to 66 s (20 atoms, 512 k-points) on 16 vCPUs, summing to 4.7 min.", "Our DFT code, r²SCAN relaxation, 8 runs (spin-polarised): from 7 s (10 atoms, 7×7×7 k-mesh, 5 steps) to 4.7 min (20 atoms, 192 k-points, 22 steps) on 16 vCPUs, summing to 10 min.", "Our DFT code, r²SCAN single point, 3 runs (10 atoms, spin-polarised, light settings): from 54 s (6×6×6 k-mesh) to 87 s (144 k-points) on 4 vCPUs (Intel Xeon), summing to 3.4 min.", "Our DFT code, r²SCAN single point with band energies, 2 runs (10 atoms, 9×9×9 k-mesh, spin-polarised): 27 s (bands at 17 k-points) and 54 s (bands at 476 k-points) on 16 vCPUs (Intel Xeon).", "Our DFT code, r²SCAN single point (10 atoms, 150 k-points, with the density of states on a finer mesh, spin-polarised): 51 s on 4 vCPUs (Intel Xeon).", "Our DFT code, r²SCAN+SOC single point, 2 runs (10 atoms, 150 k-points, with the density of states on a finer mesh): 6.3 to 12 min each on 4 vCPUs (Intel Xeon).", "Together these used 6.2 vCPU-hours."]}}